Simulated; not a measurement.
{"formula": "C7H5CuN4S", "space_group": "P2_1/c", "property": "orbital make-up of the electronic states", "method": {"name": "r²SCAN+rVV10, with Löwdin's projections of the states", "program": "our DFT code", "known_error": "In our tests on 61 crystals, our DFT code and VASP agreed within 0.05 eV on a centre and 1 point on a share nine times in ten, but another choice of orbitals often changes a share by 10 to 60% of itself, and typically moves a centre by 0.1 eV, or by 0.3 for an early metal's d and 0.7 for a metal's p."}, "notes": ["Our DFT code projects the states on free atoms' orbitals, made orthogonal by Löwdin's method, and our own script averages over energy, so counts and shares are approximate.", "A shell's centre is the mean energy of the middle 80% of its filled states, over all its element's atoms, and its marks are the means around their 10% and 90% points. Its count includes its share of the bonds, so a formally empty shell has one too.", "Energies are from the valence-band top, and states are counted down to −12 eV. A shell may have gaps between its marks, so its centre is a mean and needn't be a level. Weight in a distant band can pull a mark far out, and the centre too.", "The shares of the highest filled and the lowest empty state are means over any states that are degenerate with them. Those within 0.3 eV can differ, since a flatter band nearby can outweigh that state.", "The rest of the states lies in shells that aren't named, such as most elements' outer s, or in no orbital, as between the atoms. Most metals' empty p shells aren't projected on, so their neighbours' counts and shares take in part of that weight.", "The remaining notes are on the crystal's structure and ground state.", "r²SCAN+rVV10 puts Cu's and Ag's filled d levels too high, so such a compound's gap is typically 0.6 to 1.1 eV too narrow, and can close."], "caution": "Some of these results are doubtful; see the notes after them.", "structure": {"cell": {"a": 17.023, "b": 6.369, "c": 7.262, "beta": 90.31}, "sites": [["Cu", "4e", 0.0486, 0.1022, 0.1846], ["C", "4e", 0.1231, 0.5096, 0.3236], ["C", "4e", 0.27, 0.5468, 0.2902], ["C", "4e", 0.2938, 0.1544, 0.7408], ["C", "4e", 0.3231, 0.6961, 0.355], ["C", "4e", 0.373, 0.2049, 0.7562], ["C", "4e", 0.4019, 0.6429, 0.3693], ["C", "4e", 0.427, 0.0572, 0.8195], ["N", "4e", 0.0647, 0.6453, 0.2857], ["N", "4e", 0.098, 0.6801, 0.7168], ["N", "4e", 0.1734, 0.6983, 0.7062], ["N", "4e", 0.1904, 0.6076, 0.2713], ["H", "4e", 0.2513, 0.2667, 0.6889], ["H", "4e", 0.3022, 0.6495, 0.8937], ["H", "4e", 0.3923, 0.1394, 0.2164], ["H", "4e", 0.4435, 0.7579, 0.4211], ["H", "4e", 0.4886, 0.0985, 0.8317], ["S", "4e", 0.1128, 0.2284, 0.9283]], "relaxed_in": "r²SCAN+rVV10", "starting_structure": "a measured one from the Crystallography Open Database"}, "values": {"filled_shells": {"Cu 3d": {"electrons_per_atom": 9.7, "centre_eV": -1.36, "lower_mark_eV": -3.7, "upper_mark_eV": -0.4}, "C 2p": {"electrons_per_atom": 2.5, "centre_eV": -6.25, "lower_mark_eV": -9.8, "upper_mark_eV": -3.0}, "N 2p": {"electrons_per_atom": 2.8, "centre_eV": -6.38, "lower_mark_eV": -10.5, "upper_mark_eV": -3.0}, "H 1s": {"electrons_per_atom": 0.6, "centre_eV": -7.34, "lower_mark_eV": -10.2, "upper_mark_eV": -5.2}, "S 3p": {"electrons_per_atom": 4.4, "centre_eV": -3.77, "lower_mark_eV": -7.0, "upper_mark_eV": -0.6}}, "shares_within_0.3_eV_of_the_valence_band_top_percent": {"Cu 3d": 60, "S 3p": 22, "N 2p": 11, "C 2p": 2, "the rest": 4}, "shares_within_0.3_eV_of_the_conduction_band_bottom_percent": {"C 2p": 52, "N 2p": 38, "S 3p": 2, "Cu 3d": 2, "H 1s": 1, "the rest": 6}, "shares_of_the_highest_filled_state_percent": {"Cu 3d": 53, "S 3p": 25, "N 2p": 14, "C 2p": 3, "the rest": 4}, "shares_of_the_lowest_empty_state_percent": {"C 2p": 48, "N 2p": 43, "Cu 3d": 2, "S 3p": 1, "the rest": 6}}, "ground_state": {"method": "r²SCAN+rVV10", "program": "our DFT code", "energy_above_hull_meV_per_atom": 295, "magnetic_order": "none"}, "notes_on_the_results": {"notes": ["What a shell has below the lowest energy that is counted, as in the 2s bands of N, O and F, is left out, so its count can be short. That limit may run through a band here, so the marks and centres of N 2p and H 1s may depend on it.", "The remaining notes are on the crystal's structure and ground state.", "Its volume ends 7% smaller than in the measured structure from which it began. The calculation leaves out thermal and zero-point expansion."]}, "run_times": {"this_property": ["Our DFT code, r²SCAN+rVV10 single point with density of states (72 atoms, 48 k-points, 288-point k-mesh for the density of states): 3.0 min on 16 vCPUs (AMD EPYC)."]}}